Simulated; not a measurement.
{"property": "capture of carriers at a defect's level", "host": "silicon", "formula": "Si", "space_group": "Fd-3m", "defect": "Ga on a site of Si next to an interstitial C", "symbol": "Ga_Si–C_i", "level": "(+1/0)", "method": "Every value is calculated by DFT, and not measured, in our plane-wave PAW DFT code. Each is under its method's name: the screened hybrid HSE06; DD-r²SCAN, which is r²SCAN with a share of 1/ε∞ = 0.089 of unscreened exact exchange; the middle-range hybrid HISS; or plain r²SCAN, whose gap is too narrow. The cell has 216 sites, on r²SCAN's lattice, with a shifted 2×2×2 k-mesh and smooth cutoffs centred on 390 eV (HSE06, DD-r²SCAN, HISS and r²SCAN). Each charge's start came from a search of many sites, shapes and spins in r²SCAN and HSE06, on an earlier build. HSE06 relaxed those starts. To find two states that a downhill path joins, one charge's structure is then given the other charge and relaxed. Each method relaxed both states at those spins, and followed each along the line through the minima, with closed shells kept unpolarised. Lower electronic states were searched for at both minima's structures, and not at the other points. The points take a looser SCF tolerance than the default, which moved a test's energy by under 0.2 meV. Where the carrier leaves its orbital on the defect, the difference of the two curves is extended as a straight line. Levels have Kumagai and Oba's correction (Phys. Rev. B 89, 195205), and count from that method's own band edges. Cross-sections follow Alkauskas, Yan and Van de Walle (Phys. Rev. B 90, 075202), on each method's anharmonic curves. All take HSE06's electron–phonon coupling with the bands within 26 meV of the edge, uncorrected for the cell's charge, and a point charge's Sommerfeld factor at HSE06's harmonic mean mass. That analysis is by our own code. There is no spin–orbit coupling, dispersion term, vibrational entropy or narrowing of the gap by vibrations.", "lab_check": {"result": "This kind missed most of the marks that were set before it was compared with measurements. Only its levels passed. The figures are HSE06's, mostly for Si, Ge and GaN, and no gate oxide or silicon nitride was checked.", "levels": "Passed in HSE06 and DD-r²SCAN, and missed in the other two. 55 of 57 were found, and missed by 0.13 eV on average (10% of the gap), and by up to 0.67. DD-r²SCAN's missed by 0.13, HISS's by 0.18 and r²SCAN's by 0.28. Differences within a host missed by 0.14 eV, which is 90% of their mean size, though those over 0.2 eV had the right sign in 93% of pairs. The only three in oxides (Ga₂O₃ and ZnO) were all about 0.4 eV too shallow (34 to 71% of their depth). HSE06's gaps of GaN and AlN are 8% too narrow, and the other hybrids' 5 to 16% too wide. Oxides' gaps may be further off.", "relaxation_energies": "Missed. 20 were too large by 0.17 eV on average (53% of the measured mean), as an offset and not a factor, and the other hybrids' were larger still. In GaN about 0.07 eV of that comes from how the measured ones are defined. Changes within a host were good to 28%, and those over 0.1 eV had the right sign in 96% of pairs. Ten phonon energies were 37% too low, largely as they leave out the ions beyond the cell.", "light": "Missed. All 16 energies were too low, by 0.45 eV on average (17%; DD-r²SCAN's missed by 12% and HISS's by 11%) and by up to 1.3 in ZnO, though changes over 0.2 eV within a host all had the right sign. Ten widths in GaN were within 11% on average, but their order was unreliable.", "cross_sections": "Missed badly. 30 of 44 got a value. The 16 that release under three times their relaxation energy were off by a median factor of 10, and by up to 10⁵. The other 14 were off by a median factor of about 6,000, and by up to 10¹⁰ or more, nearly all too low, as were all 7 at attractive centres.", "barriers": "Missed. The cross-sections' own had a value for only 11, which missed by 0.02 eV on average, or as much as their size. Of the 16 classical barriers on the curves, 8 were under 0.1 eV, and the rest were 0.12 to 2.3 eV. So a high barrier or a small cross-section here doesn't show that the real capture is slow."}, "known_error": "A random sample, of 69 levels of 25 defects, was repeated in HSE06 in a cell about twice as large, at one k-point. In gaps over 2 eV the levels moved by 0.3% of the gap on average, the relaxation energies by 1.5% of their mean and the barriers by 5% of theirs. In narrower gaps those were 1.3%, 7% and 27%, the last mostly in a few cases. Cross-sections typically moved under twofold, but at worst by over 10⁵ (in Ge). By the later, fuller set of those repeats, about one in nine distances between the minima, and one in seven Huang–Rhys factors, moved by 10% or more. Searching 26 crossings in all coordinates changed their barriers by about 20% of their mean, and lowered 5 by over 0.1 eV. In a small cell, VASP's HSE06 repeated 172 sums of the two relaxation energies to 0.3% of their mean in the wider gaps, and to 0.5% in the narrower. In one more it ended in another electronic state, and was 55% higher. A barrier that rests on an extended curve is rough. Searching 61 defects again, with three times the random moves, found a lower state at 7 of their 183 stable charges (4%).", "definitions": "Q is the mass-weighted distance along the straight line from the higher charge's minimum (x = 0) to the lower's (x = 1). A charge's relaxation energy is its energy at the other's structure above its own minimum. Its phonon energy is from the cell's curvature along Q about that minimum, and its Huang–Rhys factor counts the phonons in its relaxation. A barrier on the curves is the least classical energy at which the two states meet, with the carrier at its band's edge. Tunnelling or a crossing off the line can make a real activation energy far lower, and a repulsive centre's field adds to it. Marcus's is (released − λ)²/4λ, for the mean relaxation energy λ, where the two are within twofold. A capture is inverted if it releases more than the final charge's relaxation energy. Light's energies are vertical ones, between the level and that band's edge. They're given where they lie in the gap and both charges keep the carrier on the defect, and don't show that it glows. A width is at half height, for a Gaussian. It takes one vibration along the line for all those in the cell, and so is narrower than they would give wherever soft and stiff ones both take part. A cross-section is for direct capture by many phonons alone, into one final structure, and is the coefficient over √(3kT/m), with the density-of-states mass. It leaves out capture through excited or hydrogen-like states, other vibrations, Auger capture and light, so a real one can be far larger. The carrier is taken to be in its band, though many oxides trap holes by themselves. A host's atom between the sites, with an empty site beside it, has sometimes just swung aside by about 1 Å, with its bonds whole. A small v is a vacancy.", "notes_with_values_in_HSE06_unless_they_name_another_method": ["Some of these results are doubtful; see the notes after them."], "band_gap_eV": {"HSE06": 1.14, "DD-r²SCAN": 1.15, "HISS": 1.42, "r²SCAN": 0.77}, "level_above_valence_band_eV": {"HSE06": 0.9, "DD-r²SCAN": 0.83, "HISS": 1.14, "r²SCAN": 0.59}, "distance_between_the_minima_u½Å": {"HSE06": 8.6, "DD-r²SCAN": 8.76, "HISS": 8.14, "r²SCAN": 8.97}, "longest_move_of_an_atom_Å": {"HSE06": 0.98, "DD-r²SCAN": 1.0, "HISS": 0.93, "r²SCAN": 1.02}, "states": [{"charge": 1, "net_spin_μB": 0, "structure_in_HSE06": "One Si lies between the sites, with 1 Ga at 2.21 Å and 3 Si at 2.35 Å. One Ga lies between the sites, with 1 C at 1.88 Å and 1 Si at 2.21 Å. One C lies 0.70 Å from a 4-fold site of Si, with 1 Ga at 1.88 Å and 3 Si at 1.98 Å. A 4-fold site of Si is empty, 1.03 Å from the Si, 1.18 Å from the Ga and 3.06 Å from the C.", "relaxation_energy_eV": {"HSE06": 0.45, "DD-r²SCAN": 0.46, "HISS": 0.5, "r²SCAN": 0.43}, "phonon_energy_meV": {"HSE06": 11, "DD-r²SCAN": 11, "HISS": 12, "r²SCAN": 11}, "Huang_Rhys_factor": {"HSE06": 41.0, "DD-r²SCAN": 41.0, "HISS": 43.0, "r²SCAN": 39.0}}, {"charge": 0, "net_spin_μB": 1, "structure_in_HSE06": "One Ga lies between the sites, with 1 C at 1.97 Å and 4 Si at 2.30 to 2.81 Å. One C lies 0.74 Å from a 4-fold site of Si, with 3 Si at 1.91 to 1.96 Å and 1 Ga at 1.97 Å. Those two atoms are 1.97 Å apart.", "relaxation_is_a_rough_one_from_an_extended_curve_in": "HSE06, DD-r²SCAN, HISS and r²SCAN", "relaxation_energy_eV": {"HSE06": 0.35, "DD-r²SCAN": 0.41, "HISS": 0.34, "r²SCAN": 0.39}, "phonon_energy_meV": {"HSE06": 11, "DD-r²SCAN": 11, "HISS": 11, "r²SCAN": 11}, "Huang_Rhys_factor": {"HSE06": 33.0, "DD-r²SCAN": 37.0, "HISS": 30.0, "r²SCAN": 36.0}}], "electron_capture": {"reaction": "Ga_Si–C_i(+1) + e⁻ → Ga_Si–C_i(0)", "centre": "attractive", "energy_released_eV": {"HSE06": 0.24, "DD-r²SCAN": 0.32, "HISS": 0.28, "r²SCAN": 0.18}, "barrier_rests_on_an_extended_curve_in": "HSE06, DD-r²SCAN, HISS and r²SCAN", "barrier_on_the_curves_eV": {"HSE06": 0.02, "DD-r²SCAN": 0.01, "HISS": 0.01, "r²SCAN": 0.06}, "Marcus's_barrier_eV": {"HSE06": 0.02, "DD-r²SCAN": 0.01, "HISS": 0.01, "r²SCAN": 0.03}, "absorbed_light_that_frees_the_carrier_eV": {"HSE06": 0.69, "DD-r²SCAN": 0.78, "HISS": 0.78, "r²SCAN": 0.61}, "doubts_on_the_cross_section": "A value over 1.3e-13 cm² passes what s-wave scattering allows at 300 K, so it only shows that the capture is very fast.", "direct_multiphonon_cross_section_at_300_K_cm²": {"HSE06": 2.6e-13, "DD-r²SCAN": 4.3e-13, "HISS": 5.1e-13, "r²SCAN": 5.3e-14}, "its_range_among_the_hybrids_in_decades": 0.3, "in_HSE06": {"coupling_eV_per_u½Å": 0.013, "coupling_taken_at": "Ga_Si–C_i(0)", "Sommerfeld_factor_at_300_K": 7.4, "coefficient_at_300_K_cm³_per_s": 5.3e-06, "cross_section_cm²": {"150 K": 3.2e-13, "450 K": 1.8e-13}, "its_activation_energy_near_300_K_eV": -0.02}}, "hole_capture": {"reaction": "Ga_Si–C_i(0) + h⁺ → Ga_Si–C_i(+1)", "centre": "neutral", "energy_released_eV": {"HSE06": 0.9, "DD-r²SCAN": 0.83, "HISS": 1.14, "r²SCAN": 0.59}, "barrier_on_the_curves_eV": {"HSE06": "not found, as the level stops moving", "DD-r²SCAN": "not found, as the level stops moving", "HISS": "not found, as the level stops moving", "r²SCAN": "not found, as the level stops moving"}, "Marcus's_barrier_eV": {"HSE06": 0.15, "DD-r²SCAN": 0.09, "HISS": 0.31, "r²SCAN": 0.02}, "emitted_light_eV": {"HSE06": 0.45, "DD-r²SCAN": 0.37, "HISS": 0.64, "r²SCAN": 0.16}, "its_width_at_0_K_eV": {"HSE06": 0.07, "DD-r²SCAN": 0.07, "HISS": 0.09, "r²SCAN": 0.06}, "no_cross_section": "The curves give none."}, "agreement_between_methods": {"the_level_lies": {"in the gap's upper half": "HSE06, DD-r²SCAN, HISS and r²SCAN"}, "the_electron's_capture_is": {"not inverted": "HSE06, DD-r²SCAN, HISS and r²SCAN"}, "the_hole's_capture_is": {"inverted": "HSE06, DD-r²SCAN, HISS and r²SCAN"}, "range_of_λ_among_the_hybrids_as_percent_of_its_mean": 8}, "atoms_in_HSE06": {"orbital_that_takes_the_carrier": "By Löwdin's projections at x = 0.44 and one k-point, which can make like atoms differ, it has 28% on Ga1 (mostly p), and 13% on the half of the atoms that is furthest from the defect.", "bonds_and_near_distances_that_change_most_Å_from_+1_to_0": ["Si4–Ga1 2.891 → 2.621", "Si2–Ga1 2.891 → 2.621", "Ga1–C1 1.875 → 1.974", "Si1–Ga1 2.213 → 2.303", "Si3–C1 1.979 → 1.914", "Si7–Si1 2.353 → 2.313"], "columns": "atom | place at x = 0, in Å from the defect's middle | move to x = 1, in Å | moments at x = 0 and 1, in μB", "nearest_atoms": ["C1 | -1.30 -1.30 -1.30 | -0.03 -0.03 -0.01 | 0.00 0.02", "Si1 | 1.06 1.06 1.06 | -0.18 -0.18 -0.18 | 0.00 0.09", "Ga1 | -0.22 -0.22 -0.22 | 0.28 0.28 -0.90 | 0.00 0.23", "Si2 | 0.16 -2.25 -2.25 | -0.07 -0.07 0.02 | 0.00 0.03", "Si3 | -2.25 -2.25 0.16 | 0.06 0.06 0.02 | 0.00 0.01", "Si4 | -2.25 0.16 -2.25 | -0.07 -0.07 0.02 | 0.00 0.03", "Si5 | -0.90 1.98 1.98 | 0.01 -0.05 -0.05 | 0.00 0.01", "Si6 | 1.98 1.98 -0.90 | 0.06 0.06 0.11 | 0.00 0.02", "Si7 | 1.98 -0.90 1.98 | -0.05 0.01 -0.05 | 0.00 0.01", "Si8 | 3.12 -2.25 -4.92 | -0.02 0.01 0.04 | 0.00 0.04", "Si9 | -2.25 3.12 -4.92 | 0.01 -0.02 0.04 | 0.00 0.04"]}, "curves_in_HSE06": {"columns": "x | Q in u½Å | the cell's energy in eV above its own minimum, of Ga_Si–C_i(+1) | of Ga_Si–C_i(0). Brackets mark a point that the curve leaves out, as one charge's electrons are changing their state there or before it, and a dash one that wasn't obtained.", "points": ["-1.23 | -10.55 | 1.804 | –", "-0.92 | -7.91 | 1.067 | –", "-0.61 | -5.27 | 0.485 | –", "-0.31 | -2.64 | 0.116 | (0.240)", "0.00 | 0.00 | 0.000 | (0.204)", "0.11 | 0.96 | 0.013 | (0.209)", "0.22 | 1.91 | 0.046 | (0.213)", "0.33 | 2.87 | 0.095 | 0.200", "0.44 | 3.82 | 0.152 | 0.166", "0.56 | 4.78 | 0.212 | 0.124", "0.67 | 5.73 | 0.272 | 0.080", "0.78 | 6.69 | 0.331 | 0.040", "0.89 | 7.64 | 0.389 | 0.011", "1.00 | 8.60 | 0.452 | 0.000", "1.31 | 11.23 | 0.704 | 0.121", "1.61 | 13.87 | 1.227 | 0.598", "1.88 | 16.18 | (2.082) | 1.462", "2.11 | 18.16 | (3.224) | 2.639"]}, "host_crystal": {"primitive_cell_Å": ["0.0000 2.7221 -2.7221", "-2.7221 -2.7221 0.0000", "0.0000 2.7221 2.7221"], "supercell_matrix": [[-3, -6, -3], [-3, 0, 3], [-3, 0, -3]], "nearest_image_Å": 16.3, "means_over_directions_in_HSE06": {"optical_permittivity": 11.22, "static_permittivity": 11.2}, "masses_of_one_band_and_valley_in_HSE06": {"electron": {"density_of_states": 0.32, "harmonic_mean": 0.26}, "hole": {"density_of_states": 0.57, "harmonic_mean": 0.22}}}, "notes_on_the_results": {"notes_with_values_in_HSE06_unless_they_name_another_method": ["In Ga_Si–C_i(+1), Ga has left its site.", "This Ga_Si–C_i(0) lies 0.51 eV above the lowest that was found at that charge, and so is metastable. The level between the two charges' lowest states is at 0.39 eV from the valence band's edge.", "In Ga_Si–C_i(0), Ga has left its site.", "In HSE06, DD-r²SCAN, HISS and r²SCAN the level stops moving along the line before it reaches the valence band. An excited state, which an extended curve may follow, or other motions could still take it there, so this doesn't show that holes are captured slowly.", "In HSE06, DD-r²SCAN, HISS and r²SCAN an atom moves by over 0.6 Å, so one straight vibration describes the change only roughly.", "In r²SCAN the carrier changes its orbital on the defect between the minima. The curves keep to one orbital, so barriers beyond that change are less sure."]}, "run_times": ["HSE06 relaxation and search for lower electronic states in our DFT code, 4 runs (217 atoms): 33 to 83 s each on one H100.", "HSE06 in our DFT code: both charges' relaxations, the points of both curves, and the searches for lower electronic states (217 atoms): 521 s on one H100.", "HSE06 relaxation of the perfect supercell, and band edges in the primitive cell, in our DFT code (216 atoms): 16 s on one H200.", "HSE06 electron–phonon couplings with the band edges in our DFT code (217 atoms): 359 s on one H100.", "DD-r²SCAN in our DFT code: both charges' relaxations, the points of both curves, and the searches for lower electronic states (217 atoms): 651 s on one H100.", "DD-r²SCAN relaxation of the perfect supercell, and band edges in the primitive cell, in our DFT code (216 atoms): 20 s on one H200.", "HISS in our DFT code: both charges' relaxations, the points of both curves, and the searches for lower electronic states (217 atoms): 553 s on one H100.", "HISS relaxation of the perfect supercell, and band edges in the primitive cell, in our DFT code (216 atoms): 29 s on one H200.", "r²SCAN in our DFT code: both charges' relaxations, the points of both curves, and the searches for lower electronic states (217 atoms): 3,930 s on 32 vCPUs (Intel Xeon).", "r²SCAN relaxation of the perfect supercell, and band edges in the primitive cell, in our DFT code (216 atoms): 44 s on 32 vCPUs (AMD EPYC)."]}